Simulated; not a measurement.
{"formula": "SnBrCl", "space_group": "Pnma", "property": "infrared spectrum", "method": {"name": "r²SCAN+rVV10, from the harmonic vibrations at Γ and the Born charges, with the response to a field in r²SCAN", "program": "dft", "known_error": "In our tests of r²SCAN on 200 measured infrared and Raman lines of 41 crystals, half of the frequencies were within 1.6% and nine in ten within 7%, soft ones worst, but no intensity was compared with a measurement."}, "notes": ["By symmetry, the optical modes are 6Ag + 3B1g + 6B2g + 3B3g, seen in Raman spectra alone; 5B1u + 2B2u + 5B3u, seen in infrared spectra alone; and 3Au, seen in neither.", "Only a few kinds of bond are examined in naming a mode's motion, so it may also stretch others.", "The lines are at their harmonic, transverse frequencies. Stability away from Γ wasn't calculated. Intensities are areas, averaged over directions and for a mole of the formula as it's written. A relative one has the largest as 100, and is null where symmetry forbids the line. Brackets give the direction of the field that is absorbed. Only the main shares of the kinetic energy are given.", "The values leave out spin–orbit coupling.", "The remaining notes are on the crystal's structure and ground state.", "The gap of a halide in r²SCAN+rVV10 is typically 25 to 35% too narrow, by our tests."], "values": {"infrared_active_lines": 12, "strongest_line_cm-1": 48, "its_intensity_km_per_mol": 306, "total_intensity_km_per_mol": 741, "highest_polar_longitudinal_frequency_cm-1": 248, "lines": [{"frequency_cm-1": 24, "symmetry": "B1g", "relative_intensity": null, "raman_active": true, "kinetic_energy": "Sn 96%"}, {"frequency_cm-1": 29, "symmetry": "Au", "relative_intensity": null, "raman_active": false, "kinetic_energy": "Sn 90%"}, {"frequency_cm-1": 32, "symmetry": "B3g", "relative_intensity": null, "raman_active": true, "kinetic_energy": "Sn 95%"}, {"frequency_cm-1": 36, "symmetry": "Ag", "relative_intensity": null, "raman_active": true, "kinetic_energy": "Sn 55%, Br 42%"}, {"frequency_cm-1": 45, "symmetry": "B3u (∥ a)", "relative_intensity": 3, "raman_active": false, "kinetic_energy": "Sn 54%, Br 36%"}, {"frequency_cm-1": 48, "symmetry": "B2u (∥ b)", "relative_intensity": 100, "raman_active": false, "kinetic_energy": "Sn 49%, Br 35%, Cl 16%"}, {"frequency_cm-1": 52, "symmetry": "B1u (∥ c)", "relative_intensity": 21, "raman_active": false, "kinetic_energy": "Sn 71%, Cl 16%"}, {"frequency_cm-1": 59, "symmetry": "B2g", "relative_intensity": null, "raman_active": true, "kinetic_energy": "Br 58%, Sn 36%"}, {"frequency_cm-1": 64, "symmetry": "Ag", "relative_intensity": null, "raman_active": true, "kinetic_energy": "Br 68%, Sn 29%"}, {"frequency_cm-1": 65, "symmetry": "B2g", "relative_intensity": null, "raman_active": true, "kinetic_energy": "Br 74%, Sn 24%"}, {"frequency_cm-1": 71, "symmetry": "B1u (∥ c)", "relative_intensity": 0, "raman_active": false, "kinetic_energy": "Br 88%"}, {"frequency_cm-1": 76, "symmetry": "Au", "relative_intensity": null, "raman_active": false, "kinetic_energy": "Br 63%, Cl 27%"}, {"frequency_cm-1": 81, "symmetry": "B3u (∥ a)", "relative_intensity": 8, "raman_active": false, "kinetic_energy": "Br 67%, Sn 31%"}, {"frequency_cm-1": 88, "symmetry": "B1g", "relative_intensity": null, "raman_active": true, "kinetic_energy": "Br 96%"}, {"frequency_cm-1": 90, "symmetry": "Ag", "relative_intensity": null, "raman_active": true, "kinetic_energy": "Sn 78%, Br 16%"}, {"frequency_cm-1": 98, "symmetry": "B3g", "relative_intensity": null, "raman_active": true, "kinetic_energy": "Br 94%"}, {"frequency_cm-1": 118, "symmetry": "B2g", "relative_intensity": null, "raman_active": true, "kinetic_energy": "Sn 82%"}, {"frequency_cm-1": 123, "symmetry": "Au", "relative_intensity": null, "raman_active": false, "kinetic_energy": "Cl 70%, Br 30%", "motion": "stretches Sn–Cl"}, {"frequency_cm-1": 129, "symmetry": "B2u (∥ b)", "relative_intensity": 1, "raman_active": false, "kinetic_energy": "Cl 69%, Br 31%", "motion": "stretches Sn–Cl"}, {"frequency_cm-1": 131, "symmetry": "B1u (∥ c)", "relative_intensity": 44, "raman_active": false, "kinetic_energy": "Sn 45%, Br 30%, Cl 25%"}, {"frequency_cm-1": 132, "symmetry": "B3u (∥ a)", "relative_intensity": 0, "raman_active": false, "kinetic_energy": "Br 57%, Cl 25%, Sn 19%"}, {"frequency_cm-1": 133, "symmetry": "Ag", "relative_intensity": null, "raman_active": true, "kinetic_energy": "Br 60%, Sn 29%"}, {"frequency_cm-1": 142, "symmetry": "B1u (∥ c)", "relative_intensity": 12, "raman_active": false, "kinetic_energy": "Cl 74%, Br 25%", "motion": "stretches Sn–Cl"}, {"frequency_cm-1": 147, "symmetry": "B1g", "relative_intensity": null, "raman_active": true, "kinetic_energy": "Cl 99%", "motion": "stretches Sn–Cl"}, {"frequency_cm-1": 149, "symmetry": "B3g", "relative_intensity": null, "raman_active": true, "kinetic_energy": "Cl 98%", "motion": "stretches Sn–Cl"}, {"frequency_cm-1": 150, "symmetry": "Ag", "relative_intensity": null, "raman_active": true, "kinetic_energy": "Cl 85%", "motion": "stretches Sn–Cl"}, {"frequency_cm-1": 152, "symmetry": "B2g", "relative_intensity": null, "raman_active": true, "kinetic_energy": "Cl 53%, Br 24%, Sn 23%", "motion": "stretches Sn–Cl"}, {"frequency_cm-1": 160, "symmetry": "B3u (∥ a)", "relative_intensity": 23, "raman_active": false, "kinetic_energy": "Cl 61%, Sn 35%", "motion": "stretches Sn–Cl"}, {"frequency_cm-1": 173, "symmetry": "B2g", "relative_intensity": null, "raman_active": true, "kinetic_energy": "Cl 39%, Br 36%, Sn 24%"}, {"frequency_cm-1": 204, "symmetry": "Ag", "relative_intensity": null, "raman_active": true, "kinetic_energy": "Cl 93%", "motion": "stretches Sn–Cl"}, {"frequency_cm-1": 216, "symmetry": "B2g", "relative_intensity": null, "raman_active": true, "kinetic_energy": "Cl 89%", "motion": "stretches Sn–Cl"}, {"frequency_cm-1": 221, "symmetry": "B1u (∥ c)", "relative_intensity": 9, "raman_active": false, "kinetic_energy": "Cl 69%, Sn 21%", "motion": "stretches Sn–Cl"}, {"frequency_cm-1": 222, "symmetry": "B3u (∥ a)", "relative_intensity": 21, "raman_active": false, "kinetic_energy": "Cl 87%", "motion": "stretches Sn–Cl"}]}, "structure": {"cell": {"a": 8.3, "b": 4.18, "c": 9.817}, "sites": [["Sn", "4c", 0.1406, 0.25, 0.162], ["Br", "4c", -0.0038, 0.25, 0.6736], ["Cl", "4c", 0.3489, 0.25, 0.445]], "relaxed_in": "r²SCAN+rVV10", "starting_structure": "a calculated one from the Materials Cloud three-dimensional crystals database, as copied in the data set Massive Atomic Diversity"}, "ground_state": {"method": "r²SCAN+rVV10", "program": "dft", "energy_above_hull_meV_per_atom": 0, "magnetic_order": "none"}, "notes_on_the_results": {"notes": ["The Born charges, as means over directions and each element's atoms, are 3.51 for Sn, −1.67 for Br and −1.83 for Cl. A line's dipole needn't follow from the mean Born charges, since their principal values run from 2.49 to 4.28 for Sn, from −2.67 to −0.61 for Br and from −2.39 to −1.50 for Cl."]}, "run_times": {"this_property": ["r²SCAN+rVV10 finite-difference Γ-point phonons with their ground state (12 atoms, 60 k-points): 58 s on 16 vCPUs (AMD EPYC).", "r²SCAN DFPT permittivity and Born charges with their ground state (12 atoms, 60 k-points, further k-points of its own for the field's response): 76 s on 4 vCPUs (Intel Xeon Platinum 8488C).", "Together these used 21 vCPU-minutes."]}}